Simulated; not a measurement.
{"formula": "RbCoCl3", "space_group": "P6_3/mmc", "property": "altermagnetism and spin splitting", "method": {"name": "r²SCAN+U+rVV10 (U = 2.3 eV on Co)", "program": "dft", "known_error": "Its classing of a given order agreed with a second analysis for all 137 antiferromagnets in our tests, so it is as sure as the calculated order and structure."}, "notes": ["These values belong to the calculated collinear order, which may well not be the real one, and another order would have others.", "The remaining notes are on the crystal's structure and ground state.", "In our tests on five chlorides and bromides, the gap in r²SCAN with a U was up to 1.5 eV too narrow.", "r²SCAN+U+rVV10 can choose the wrong magnetic order, or give one to a crystal that really has none."], "values": {"is_altermagnet": false, "largest_spin_moment_within_a_sphere_μB": 2.66, "best_other_order_less_best_altermagnet_meV_per_magnetic_atom": -0.7}, "measured": ["Measured: ordered moment 3.19 μB (for Co, give or take 0.14, the moment's component along c, at 1.5 K, by neutron diffraction, on a powder).", "Measured: ordered moment 3.19 μB (for Co, 1.5 K, neutron powder diffraction)."], "structure": {"cell": {"a": 6.951, "c": 5.897}, "sites": [["Rb", "2c", "1/3", "2/3", 0.25], ["Co", "2a", 0, 0, 0], ["Cl", "6h", 0.8378, 0.6756, 0.25]], "relaxed_in": "r²SCAN+U+rVV10 (U = 2.3 eV on Co)", "starting_structure": "a calculated one from the Materials Project"}, "ground_state": {"method": "r²SCAN+U+rVV10", "program": "dft", "energy_above_hull_meV_per_atom": 0, "magnetic_order": "antiferromagnetic"}, "notes_on_the_results": {"notes": ["In the calculated order, spins are opposed in all of the Co–Co pairs at 2.95 Å. The real crystal's pattern can be another.", "It isn't an altermagnet, since a translation takes one spin's atoms to the other's, which makes the two spins' bands the same at every k-point. Of the orders that were searched, the best altermagnet lies 0.7 meV per Co higher. That compares the best order of each sort on the structure and k-points of the search's rougher runs, and so leaves out what each gains by relaxing. The two oppose about the same shares of the near pairs of spins, so a list of orders by those shares may show them as one."]}}